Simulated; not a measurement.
{"formula": "Nb2NiOsSn2", "space_group": "I-42d", "property": "spin–orbit splittings at the band edges", "method": {"name": "r²SCAN with spin–orbit coupling", "program": "dft", "known_error": "In our tests on 11 semiconductors with no atom heavier than tellurium, r²SCAN's split-off energies were typically 5% under the measured ones (in Carrier and Wei, arXiv:cond-mat/0403409), while its gaps are usually too narrow, and its spin splittings have had only one test against measurement (Sakano et al., arXiv:1205.3005)."}, "notes": ["The bands, and so the gap, were made self-consistent with spin–orbit coupling, with no atom moved.", "Coordinates of k are in the reciprocal axes of the conventional cell.", "The remaining notes are on the crystal's structure and ground state.", "In an intermetallic compound, boride, carbide or silicide of a transition metal, the gap in r²SCAN can be too wide as well as too narrow."], "structure": {"cell": {"a": 6.11, "c": 12.181}, "sites": [["Nb", "8d", 0.2537, 0.25, 0.125], ["Ni", "4a", 0, 0, 0], ["Os", "4b", 0, 0, 0.5], ["Sn", "8d", 0.7656, 0.25, 0.125]], "relaxed_in": "r²SCAN", "starting_structure": "a calculated one from the Open Quantum Materials Database"}, "values": {"r²SCAN_gap_without_the_coupling_eV": 0.37, "r²SCAN_gap_with_the_coupling_eV": 0.36, "valence_top_at": "near k = (0.01, 0, 0.01)", "conduction_bottom_at": "near k = (0, 0, 0.83)", "valence_spin_splitting_meV": 5, "valence_spin_splitting_coefficient_α_eV_Å": 0.23, "conduction_spin_splitting_meV": 0}, "ground_state": {"method": "r²SCAN", "program": "dft", "energy_above_hull_meV_per_atom": 0, "magnetic_order": "none"}, "notes_on_the_results": {"notes": ["Without the coupling, neither edge is a threefold level that lies clear of the other bands, so no split-off energy is given.", "Spins at the valence edge: the band's two branches lie 4.9 meV apart. The edge lies 0.012 Å⁻¹ from Γ, where time reversal makes them meet, and 1.1 meV higher than the band there. Near Γ they part by 2αk, with a linear coefficient α of 0.23 eV Å across [0 0 1] and next to nothing along it. The spins turn the opposite way to k as k goes round the point, in Dresselhaus's pattern. Their component along any one axis makes up at most 50% of their squared length, with each direction of k weighted by its splitting squared. Rashba's pattern makes up 0% of the spins' squared length, with the same weights.", "Spins at the conduction edge: the band's two branches lie within 1 meV of each other. The edge lies 0.086 Å⁻¹ from the zone-boundary point k = (0, 0, 1), where time reversal makes them meet, and 28 meV lower than the band there. That is more than the splitting, so the edge has been moved by something else, and no linear coefficient describes it."]}, "run_times": {"this_property": ["r²SCAN+SOC single point with band energies (12 atoms, 75 k-points, with a search for the band edges over many further k-points): 42 s on 16 vCPUs (Intel Xeon)."]}}